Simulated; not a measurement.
{"formula": "Mg2Zn", "space_group": "I4/mcm", "property": "relaxed structure and formation energy", "method": {"name": "r²SCAN", "program": "dft", "known_error": "On alloys and other crystals with few anions or none in our tests, it missed measured formation enthalpies by 0.05 eV per atom and volumes by 1.5% on average. Its competing phases and elements may have used any of our builds. Put on one zero, their energies agreed within 0.13 meV per atom in nine of ten, but about one magnetic run in fifty ended in another state."}, "notes": ["A learned potential took the relaxation's first steps, and DFT finished it. No distortion of lower symmetry was looked for, except any that an order of spins or orbitals brings, so the crystal may be unstable against one.", "The hull is built from a list of measured and predicted phases of these elements, in the same method. Most of those were relaxed by a learned potential and then loosely by DFT, which in a few left the potential's cell as it was.", "The states at the Fermi level are averaged over about 0.1 eV.", "The formation energy is relative to hcp Mg and hcp Zn."], "structure": {"cell": {"a": 6.689, "c": 5.201}, "sites": [["Mg", "8h", 0.1609, 0.6609, 0], ["Zn", "4a", 0, 0, 0.25]], "relaxed_in": "r²SCAN", "before_relaxation": {"source": "a calculated one from the Alexandria database", "space_group": "Ibam", "cell": {"a": 6.745, "b": 6.83, "c": 5.193}, "sites": [["Mg", "8j", 0.1567, 0.3409, 0], ["Zn", "4a", 0, 0, 0.25]]}}, "values": {"formation_energy_eV_per_atom": -0.078, "energy_above_hull_meV_per_atom": 5, "cohesive_energy_eV_per_atom": 1.71, "band_gap_eV": 0.0, "states_at_fermi_level_per_eV_per_atom": 0.37, "unenhanced_sommerfeld_coefficient_mJ_per_K2_per_mol_of_atoms": 0.87, "density_g_per_cm3": 3.25, "volume_Å3_per_atom": 19.39, "magnetic_order": "none", "dimensions_of_bonding": 3, "is_polar": false, "nearest_neighbours_Å": {"Zn–Zn": 2.6, "Mg–Zn": 2.83}, "neighbours": {"Mg": "4 Zn at 2.83 Å and 11 Mg at 3.04 to 3.55 Å", "Zn": "2 Zn at 2.60 Å and 8 Mg at 2.83 Å"}, "lowest_mixture_of_other_formulas": [{"formula": "MgZn2", "space_group": "P6_3/mmc", "share_of_atoms": 0.5, "formation_energy_eV_per_atom": -0.165, "structure_is_from": "the Materials Project"}, {"formula": "Mg", "share_of_atoms": 0.5}], "energy_above_that_mixture_meV_per_atom": 5}, "notes_on_the_results": {"notes": ["The crystal's relaxation began in space group Ibam with 6 atoms in the primitive cell, and ended within 0.03 Å of the higher symmetry of space group I4/mcm.", "Another structure of this formula, one built by analogy with a form of Mg₂Hg, in space group Pnma, lies 21 meV per atom above the crystal.", "The relaxed crystal is itself among the listed phases, one from Alexandria.", "No lower state came from starting with parallel spins."]}, "run_times": {"relaxation_and_ground_state": ["The learned potential PET-MAD, first guess at the structure, which DFT may not use (6 atoms): 16 s on 4 vCPUs (AMD EPYC).", "r²SCAN single point, 5 runs (6 atoms): from 6 s (320 k-points, light settings) to 11 s (320 k-points, spin-polarised, light settings) on 4 vCPUs (AMD EPYC), summing to 45 s.", "r²SCAN relaxation (6 atoms, 320 k-points, 12 steps): 19 s on 4 vCPUs (AMD EPYC).", "r²SCAN relaxation (6 atoms, 768 k-points, 7 steps): 9 s on 16 vCPUs (AMD EPYC).", "r²SCAN single point with band energies (6 atoms, 360 k-points, bands at 317 k-points): 7 s on 16 vCPUs (AMD EPYC).", "Together these used 9.6 vCPU-minutes."]}}